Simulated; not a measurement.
{"formula": "HfZrP2S2", "space_group": "Imm2", "property": "Bader charges", "method": {"name": "r²SCAN, with Bader's analysis of the density", "program": "our DFT code", "known_error": "In our tests on over 100 crystals, our DFT code's and VASP's mean charges of an element differed by 0.01 e in the median, and by about 0.3 e at most, in perchlorates, where our DFT code's match a calculation with all the electrons."}, "notes": ["A Bader charge is not an oxidation state: in a salt it's usually smaller, and in an alloy it also counts how the atoms share the space.", "Our own script averages the atoms' charges, and gives any maximum of the density on a bond between two like atoms of a non-metal or metalloid to those atoms.", "Electrons between the atoms, as in an electride, count as an atom's unless the density has a maximum there.", "The values leave out spin–orbit coupling."], "structure": {"cell": {"a": 3.561, "b": 4.896, "c": 12.327}, "sites": [["Hf", "2a", 0, 0, 0], ["Zr", "2a", 0, 0, 0.2673], ["P", "4d", 0, 0.2277, 0.6329], ["S", "2b", 0, 0.5, 0.3487], ["S", "2b", 0, 0.5, 0.9221]], "relaxed_in": "r²SCAN", "starting_structure": "a calculated one from the Open Quantum Materials Database"}, "values": {"mean_charges_e": {"Hf": 2.04, "Zr": 1.97, "P": -0.89, "S": -1.11}, "mean_basin_volumes_Å3": {"Hf": 12.2, "Zr": 12.4, "P": 20.5, "S": 20.9}}, "ground_state": {"method": "r²SCAN", "program": "our DFT code", "energy_above_hull_meV_per_atom": 0, "magnetic_order": "none"}, "run_times": {"this_property": ["Our DFT code, r²SCAN single point with Bader charges (6 atoms, 800 k-points): 24 s on 4 vCPUs (AMD EPYC)."]}}